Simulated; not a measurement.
{"formula": "CsRbTiSe2S", "space_group": "C2/m", "property": "effective masses", "method": {"name": "r²SCAN+rVV10 without spin–orbit coupling or phonons, as the bare bands' conductivity masses, averaged over each edge's carriers at 300 K", "program": "The DFT code and BoltzTraP2 26.3.1"}, "notes": ["A carrier's mass is the harmonic mean over directions.", "The distance to the next band is the least at one k-point, among the states within 0.1 eV of the edge.", "Values are capped at 50 mₑ. A heavier mass is only rough, and the interpolation's noise can make it far too light.", "Coordinates of k are in the reciprocal axes of the conventional cell.", "The remaining notes are on the crystal's structure and ground state.", "The gap in r²SCAN+rVV10 is typically 20 to 30% too narrow, by our tests."], "caution": "Some of these results are doubtful; see the notes after them.", "values": {"electron_mass_mₑ": 4.1, "electron_masses_by_direction_mₑ": {"along b": 1.4, "at 6° from the normal to the ab plane": 30, "at 6° from a": "over 50"}, "electron_density_of_states_mass_mₑ": 6.7, "effective_density_of_conduction_states_at_300_K_per_cm3": 4.3e+20, "conduction_bottom_at": "Γ", "distance_to_the_next_conduction_band_eV": 0.75, "hole_mass_mₑ": 5.6, "hole_masses_by_direction_mₑ": {"at 16° from c": 3.6, "at 16° from the normal to the bc plane": 5.8, "along b": 12}, "hole_density_of_states_mass_mₑ": 8.2, "effective_density_of_valence_states_at_300_K_per_cm3": 5.9e+20, "valence_top_at": "near k = (0, 0.42, 0)", "distance_to_the_next_valence_band_eV": 0.0}, "structure": {"cell": {"a": 13.84, "b": 7.2, "c": 10.095, "beta": 124.66}, "sites": [["Cs", "4i", 0.1979, 0, 0.8274], ["Rb", "4i", 0.4216, 0, 0.6366], ["Ti", "4i", 0.1213, 0, 0.1851], ["Se", "4g", 0, 0.2531, 0], ["Se", "4i", 0.1203, 0, 0.4148], ["S", "4i", 0.2996, 0, 0.24]], "relaxed_in": "r²SCAN+rVV10", "starting_structure": "a calculated one from the Open Quantum Materials Database"}, "ground_state": {"method": "r²SCAN+rVV10", "program": "dft", "energy_above_hull_meV_per_atom": 32, "magnetic_order": "none"}, "notes_on_the_results": {"notes": ["Electrons, whose edge lies at Γ: 1.44 mₑ along b, 30.2 at 6° from the normal to the ab plane and 140 at 6° from a, with a harmonic mean of 4.09. Their density-of-states mass, with all bands and valleys, is 6.67 mₑ. At the edge's own wavevector, the next band lies 0.80 eV higher. Among the states within 0.1 eV of the edge, that vertical distance falls to about 0.75 eV."], "on_the_method": {"known_error": "We have no test on bands as narrow as its electrons' and holes', whose masses depend strongly on the functional, and whose real carriers often hop as small polarons."}}, "run_times": {"this_property": ["r²SCAN+rVV10 single point with band energies, 5 runs (12 atoms, 30 k-points): from 6 s (bands at 44 k-points) to 53 s (bands at 320 k-points) on 16 vCPUs, summing to 2.2 min.", "r²SCAN+rVV10 single point with band energies (12 atoms, 30 k-points, bands at 1 k-point): 33 s on 4 vCPUs (Intel Xeon).", "BoltzTraP2, band interpolation and Boltzmann transport (12 atoms, 5 bands, 327 irreducible k-points): 4 s on 4 vCPUs (Intel Xeon).", "Together these used 38 vCPU-minutes."]}}